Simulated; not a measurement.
{"series": "Mo adatoms on Ta(110), with a pseudomorphic cap beneath them", "what_changes": "the cap", "about": "These values are gathered from the members' own records, and the series may have further members that aren't given here. A pair of members is compared in the methods that have both. The methods disagree on it if two put it in opposite orders, each by more than any stated margin, and it's otherwise too close to tell if one is within that margin. Signs are counted likewise. A percentage is null where the mean size is within the margin. Agreement between methods doesn't show that they're right.", "quantities": [{"quantity": "barrier for hopping, in the easiest direction, in eV", "methods_and_checks": [{"for": ["none"], "about": "Plane-wave PAW in the DFT code. Sites and paths were searched on a learned potential that was corrected to each member's first method, and were converged in every semilocal one, while any hybrid's values are single points. A barrier for hopping is the highest saddle on the lowest route that was found from the adatom's lowest site to a copy of it, less that site's energy. On flat faces, mostly of metals, r²SCAN+rVV10's barriers have a median error of 26% against 87 measurements, which misses our mark of 20%."}, {"for": ["1 Ti layer", "2 Ti layers", "1 Nb layer", "2 Nb layers", "1 Mo layer", "2 Mo layers", "2 Ru layers", "1 W layer", "2 W layers"], "about": "Plane-wave PAW in the DFT code. Sites and paths were searched on a learned potential that was corrected to each member's first method, and were converged in every semilocal one, while any hybrid's values are single points. A barrier for hopping is the highest saddle on the lowest route that was found from the adatom's lowest site to a copy of it, less that site's energy. On flat faces, mostly of metals, r²SCAN+rVV10's barriers have a median error of 26% against 87 measurements, which misses our mark of 20%. No strained, capped, alloyed or partly covered metal was among them."}], "members": [{"member": "none", "r²SCAN+rVV10": 0.618, "PBEsol": 0.62, "RPBE": 0.611}, {"member": "1 Ti layer", "note": "Its own record lists a doubt.", "PBEsol": 0.564, "r²SCAN+rVV10": 0.322, "RPBE": 0.382}, {"member": "2 Ti layers", "note": "Its own record lists a doubt.", "PBEsol": 0.486, "r²SCAN+rVV10": 0.149, "RPBE": 0.261}, {"member": "1 Nb layer", "r²SCAN+rVV10": 0.423, "PBEsol": 0.437, "RPBE": 0.406}, {"member": "2 Nb layers", "r²SCAN+rVV10": 0.364, "PBEsol": 0.394, "RPBE": 0.35}, {"member": "1 Mo layer", "r²SCAN+rVV10": 0.672, "PBEsol": 0.69, "RPBE": 0.63}, {"member": "2 Mo layers", "r²SCAN+rVV10": 0.594, "PBEsol": 0.637, "RPBE": 0.579}, {"member": "2 Ru layers", "note": "Its own record lists a doubt, and the adatom is only metastable on the surface. A rearranged structure has an adsorption energy of -6.99 eV in PBEsol. In PBEsol and r²SCAN+rVV10 its slab has a lower, reconstructed top layer, from which any adsorption energy counts.", "PBEsol": 0.548, "RPBE": 0.512}, {"member": "1 W layer", "r²SCAN+rVV10": 0.95, "PBEsol": 0.974, "RPBE": 0.899}, {"member": "2 W layers", "r²SCAN+rVV10": 0.838, "PBEsol": 0.85, "RPBE": 0.809}], "agreement": {"margin": 0.02, "all methods": {"on_each_member's_sign": {"agree": 10, "disagree": 0}, "on_each_pair's_order": {"agree": 38, "disagree": 4, "too_close_to_tell": 3}}, "RPBE against PBEsol": {"on_each_member's_sign": {"agree": 10, "disagree": 0}, "on_each_pair's_order": {"agree": 39, "disagree": 3, "too_close_to_tell": 3}, "mean_difference": -0.0761, "mean_absolute_difference_as_percent_of_the_mean_size": 12.3, "mean_absolute_difference_in_changes_between_members_as_percent_of_their_mean_size": 34.6}, "r²SCAN+rVV10 against PBEsol": {"on_each_member's_sign": {"agree": 9, "disagree": 0}, "on_each_pair's_order": {"agree": 31, "disagree": 4, "too_close_to_tell": 1}, "mean_difference": -0.0802, "mean_absolute_difference_as_percent_of_the_mean_size": 12.8, "mean_absolute_difference_in_changes_between_members_as_percent_of_their_mean_size": 52.0}}}, {"quantity": "adsorption energy, in eV", "methods_and_checks": ["Plane-wave PAW in the DFT code. Sites and paths were searched on a learned potential that was corrected to each member's first method, and were converged in every semilocal one, while any hybrid's values are single points. An adsorption energy is from the clean slab and the free atom, and is negative where the atom binds. Against 26 measured adsorption energies of metal atoms, nearly all on metals, r²SCAN+rVV10's median error is 26% (0.53 eV; always guessing the measured median gives 15%), and it binds too strongly in 21. That misses our mark of 10%."], "members": [{"member": "none", "r²SCAN+rVV10": -4.874, "PBEsol": -5.882, "RPBE": -4.724}, {"member": "1 Ti layer", "note": "Its own record lists a doubt.", "PBEsol": -5.494, "r²SCAN+rVV10": -3.933, "RPBE": -3.985}, {"member": "2 Ti layers", "note": "Its own record lists a doubt.", "PBEsol": -5.455, "r²SCAN+rVV10": -4.107, "RPBE": -4.073}, {"member": "1 Nb layer", "r²SCAN+rVV10": -4.307, "PBEsol": -5.386, "RPBE": -4.244}, {"member": "2 Nb layers", "r²SCAN+rVV10": -4.276, "PBEsol": -5.376, "RPBE": -4.196}, {"member": "1 Mo layer", "r²SCAN+rVV10": -4.714, "PBEsol": -5.791, "RPBE": -4.579}, {"member": "2 Mo layers", "r²SCAN+rVV10": -4.603, "PBEsol": -5.725, "RPBE": -4.484}, {"member": "1 Ru layer", "note": "Its own record lists a doubt, and the adatom is only metastable on the surface.", "PBEsol": -6.52, "r²SCAN+rVV10": -5.226, "RPBE": -4.972}, {"member": "2 Ru layers", "note": "Its own record lists a doubt, and the adatom is only metastable on the surface. A rearranged structure has an adsorption energy of -6.99 eV in PBEsol. In PBEsol and r²SCAN+rVV10 its slab has a lower, reconstructed top layer, from which any adsorption energy counts.", "PBEsol": -6.831, "RPBE": -5.282}, {"member": "1 W layer", "r²SCAN+rVV10": -5.183, "PBEsol": -6.2, "RPBE": -5.003}, {"member": "2 W layers", "r²SCAN+rVV10": -5.088, "PBEsol": -6.094, "RPBE": -4.925}], "agreement": {"margin": 0.02, "all methods": {"on_each_member's_sign": {"agree": 11, "disagree": 0}, "on_each_pair's_order": {"agree": 48, "disagree": 6, "too_close_to_tell": 1}}, "RPBE against PBEsol": {"on_each_member's_sign": {"agree": 11, "disagree": 0}, "on_each_pair's_order": {"agree": 48, "disagree": 6, "too_close_to_tell": 1}, "mean_difference": 1.3, "mean_absolute_difference_as_percent_of_the_mean_size": 22.1, "mean_absolute_difference_in_changes_between_members_as_percent_of_their_mean_size": 32.9}, "r²SCAN+rVV10 against PBEsol": {"on_each_member's_sign": {"agree": 10, "disagree": 0}, "on_each_pair's_order": {"agree": 39, "disagree": 5, "too_close_to_tell": 1}, "mean_difference": 1.16, "mean_absolute_difference_as_percent_of_the_mean_size": 20.0, "mean_absolute_difference_in_changes_between_members_as_percent_of_their_mean_size": 43.7}}}, {"quantity": "barrier for exchange with a surface atom, in eV", "methods_and_checks": ["Plane-wave PAW in the DFT code. Sites and paths were searched on a learned potential that was corrected to each member's first method, and were converged in every semilocal one, while any hybrid's values are single points. In an exchange the adatom takes a surface atom's place, and that atom becomes the adatom. On flat faces, mostly of metals, r²SCAN+rVV10's barriers have a median error of 26% against 87 measurements, which misses our mark of 20%. No strained, capped, alloyed or partly covered metal was among them."], "members": [{"member": "1 Ti layer", "note": "Its own record lists a doubt.", "PBEsol": 0.639, "r²SCAN+rVV10": 0.791, "RPBE": 0.822}, {"member": "1 Mo layer", "r²SCAN+rVV10": 1.33, "PBEsol": 1.271, "RPBE": 1.287}, {"member": "2 Ru layers", "note": "Its own record lists a doubt, and the adatom is only metastable on the surface. A rearranged structure has an adsorption energy of -6.99 eV in PBEsol. In PBEsol and r²SCAN+rVV10 its slab has a lower, reconstructed top layer, from which any adsorption energy counts.", "RPBE": 0.89}], "agreement": {"margin": 0.02, "all methods": {"on_each_member's_sign": {"agree": 2, "disagree": 0}, "on_each_pair's_order": {"agree": 1, "disagree": 0}}, "PBEsol against RPBE": {"on_each_member's_sign": {"agree": 2, "disagree": 0}, "on_each_pair's_order": {"agree": 1, "disagree": 0}, "mean_difference": -0.0995, "mean_absolute_difference_as_percent_of_the_mean_size": 9.4, "mean_absolute_difference_in_changes_between_members_as_percent_of_their_mean_size": 35.9}, "r²SCAN+rVV10 against RPBE": {"on_each_member's_sign": {"agree": 2, "disagree": 0}, "on_each_pair's_order": {"agree": 1, "disagree": 0}, "mean_difference": 0.006, "mean_absolute_difference_as_percent_of_the_mean_size": 3.5, "mean_absolute_difference_in_changes_between_members_as_percent_of_their_mean_size": 15.9}}}]}